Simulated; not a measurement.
{"formula": "Mg3NiPd2", "space_group": "P4/mmm", "property": "magnetic moments under pressure", "method": {"name": "r²SCAN, from cells of slightly less and more volume with the shape and atoms relaxed, at 0 K", "program": "dft", "known_error": "In our tests of r²SCAN on three strongly magnetic metals, the net moment's fall with pressure was within 12% of the measured one in two of them, but three times too small in YFe₂, and in 29 crystals whose d ln m/d ln V was 1 or more, another meta-GGA found no magnetic order in half, and typically differed by a factor of two in the rest."}, "caution": "The crystal's structure or ground state is in some doubt; see the notes after the results.", "structure": {"cell": {"a": 3.067, "c": 9.599}, "sites": [["Mg", "1a", 0, 0, 0], ["Mg", "2g", 0, 0, 0.3432], ["Ni", "1d", 0.5, 0.5, 0.5], ["Pd", "2h", 0.5, 0.5, 0.1718]], "relaxed_in": "r²SCAN", "starting_structure": "a calculated one from the Alexandria database"}, "values": {"log_moment_slope_with_log_volume": 4.53, "hydrostatic_bulk_modulus_GPa": 100.0}, "ground_state": {"method": "r²SCAN", "program": "dft", "energy_above_hull_meV_per_atom": 31, "magnetic_order": "ferromagnetic", "kind_of_order_is_decided_in_this_method": false}, "notes_on_the_results": {"notes": ["With 2% less and more volume (steps of 0.02 in ln V), and the shape and atoms relaxed, in the same magnetic order, the pressure changes by +2.09 and −1.91 GPa, which is a bulk modulus of 100 GPa. Each 1% of volume changes a by 0.43% and c by 0.13%.", "The integral of the spin density's size, which is 0.07 μB per atom, changes by −8.87% when squeezed and by +9.26% when stretched, so d ln m/d ln V is 4.53. The net moment changes by −0.019 and +0.019 μB per formula unit.", "The remaining notes are on the crystal's structure and ground state.", "The magnetic order is undecided, since the lowest states are too close to rank with confidence. DFT often gives a metal weak moments that the real one lacks, so this one's may not be real."]}, "run_times": {"this_property": ["r²SCAN relaxation in a fixed cell, 7 runs (6 atoms, 972 k-points, spin-polarised): from 7 s (2 steps) to 23 s (3 steps) on 16 vCPUs, summing to 94 s."]}}